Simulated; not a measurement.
{"formula": "AgCuCr4Se8", "space_group": "F-43m", "property": "lattice thermal conductivity", "of": {"temperature_K": 300}, "method": {"name": "the phonons' Boltzmann equation with three-phonon, four-phonon and isotope scattering but none by electrons or spins, and wave-like tunnelling between branches, on forces from r²SCAN", "program": "The DFT code, phono3py 4.13 and FourPhonon 1.3, with our own scripts for the force constants", "known_error": "In our test on six metals, against the lattice's part in published calculations that have the electrons' scattering, three came within 15% and three were about 2 to 4 times too high, and four carbides and nitrides that we checked for their high values were 4 to 9 times too high."}, "notes": ["Ag and Cu are ordered here on sites with like surroundings, over which a real sample may mix them at random. The conductivity is the ordered model's. Scattering by disorder is left out, so the disordered alloy's may be several times lower, above all where it mixes unlike masses.", "The conductivity is a mean over directions, for the perfect lattice as it is at 0 K, whether or not that survives to this temperature.", "The force constants were fitted to the forces in 56 randomly displaced supercells, without the long-range forces of Born charges, which need a gap.", "The forces are those of the ferromagnetic state that was calculated, at 0 K. Heat that the spins carry is left out, and so is their scattering of phonons. That scattering would lower the lattice's part, above all where the spins are disordered.", "In r²SCAN the crystal has no gap, or one of under 0.1 eV. Heat that electrons carry, which is most of a good metal's, is left out, and so is their scattering of phonons. In our test, InAs, InSb and black phosphorus, whose calculated gaps are under 0.1 eV, came within 13% of their measured conductivities. Cu, TiC and θ-TaN came within 15% of the lattice's part in published calculations that have that scattering, but W was 4 times as high. Al was about 2 to 3.5 times as high as published even without it. TiN, HfN, TaC and NbC, which were checked for their high values, were 4 to 9 times as high as published lattice parts.", "The strongest bonds set the cubic forces' share, which says little of a loosely held atom.", "The carriers' medians are weighted by the heat that each mode carries, and that of the free path needn't be the product of the other two. These medians follow whichever modes still carry the heat, so more scattering can raise them.", "Branches are counted from the lowest at each wavevector.", "The phonons' mesh has 729 wavevectors, and a listed mode's share of the heat is that of all its equivalent wavevectors together. The modes nearest Γ also stand for the longer waves that the mesh misses, so their shares, and those of the lowest frequencies, depend on the mesh.", "Tunnelling between branches is in the conductivity, and is left out of the shares of the heat and of the medians.", "An element's sites are numbered in the order in which the structure lists them.", "The heat capacity and the diffusivity too are the vibrations' alone.", "The supercells' electrons are smeared by 0.2 eV, which weakens any anomaly that comes from the Fermi surface.", "Wavevectors q are in the reciprocal axes of the conventional cell.", "The remaining notes are on the crystal's structure and ground state.", "Without a U, r²SCAN can turn an insulating sulfide or selenide with moments into a metal, as r²SCAN did GaV₄S₈ in our tests, though most such metals had no gap in HSE06 either.", "r²SCAN can give a metal moments that are too large, or that the real one lacks, and can choose the wrong order."], "caution": "Some of these results are doubtful; see the notes after them.", "values": {"conductivity_W_per_m_K": 5.4, "isotopically_pure_conductivity_W_per_m_K": 5.5, "conductivity_in_100_nm_grains_W_per_m_K": 2.9, "frequency_below_which_heat_is_carried_in_100_nm_grains_cm-1": {"50%": 48, "90%": 131}, "percent_of_heat_by_the_lowest_three_branches_in_100_nm_grains": 67, "lattice_thermal_diffusivity_mm2_per_s": 2.9, "isochoric_heat_capacity_MJ_per_m3_K": 1.88, "heat_carriers": {"median_free_path_nm": 85, "median_speed_km_per_s": 1.9, "median_lifetime_ps": 33, "percent_of_heat_capacity_that_carries_half_the_heat": 0.78}, "frequency_below_which_heat_is_carried_cm-1": {"50%": 34, "90%": 105}, "percent_of_heat_by_frequency_cm-1": {"0 to 20": 17, "20 to 40": 38, "40 to 60": 22, "60 to 80": 7, "80 to 100": 5, "100 to 120": 4, "120 to 140": 3, "over 140": 4}, "percent_of_heat_by_branch": {"1": 25, "2": 30, "3": 26, "4": 2, "5": 1, "6": 0, "7 to 42": 15}, "modes_that_carry_the_most_heat": [{"branch": 3, "at": "q = (1/9, 1/9, 1/9)", "equivalent_wavevectors": 8, "frequency_cm-1": 26, "speed_km_per_s": 4.3, "lifetime_ps": 90, "percent_of_heat": 8.8}, {"branch": 1, "at": "q = (1/9, 1/9, 1/9)", "equivalent_wavevectors": 8, "frequency_cm-1": 12, "speed_km_per_s": 1.9, "lifetime_ps": 230, "percent_of_heat": 4.5}, {"branch": 2, "at": "q = (1/9, 1/9, 1/9)", "equivalent_wavevectors": 8, "frequency_cm-1": 12, "speed_km_per_s": 1.9, "lifetime_ps": 230, "percent_of_heat": 4.5}, {"branch": 3, "at": "q = (2/9, 0, 0)", "equivalent_wavevectors": 6, "frequency_cm-1": 29, "speed_km_per_s": 4.1, "lifetime_ps": 63, "percent_of_heat": 3.9}, {"branch": 3, "at": "q = (1/3, 1/9, 1/9)", "equivalent_wavevectors": 24, "frequency_cm-1": 48, "speed_km_per_s": 3.9, "lifetime_ps": 23, "percent_of_heat": 3.9}, {"branch": 2, "at": "q = (2/9, 0, 0)", "equivalent_wavevectors": 6, "frequency_cm-1": 15, "speed_km_per_s": 2.1, "lifetime_ps": 200, "percent_of_heat": 3.3}, {"branch": 1, "at": "q = (2/9, 0, 0)", "equivalent_wavevectors": 6, "frequency_cm-1": 15, "speed_km_per_s": 2.1, "lifetime_ps": 200, "percent_of_heat": 3.3}, {"branch": 3, "at": "q = (2/9, 2/9, 0)", "equivalent_wavevectors": 12, "frequency_cm-1": 42, "speed_km_per_s": 4.0, "lifetime_ps": 33, "percent_of_heat": 3.2}], "heat_capacity_weighted_anharmonic_linewidth_percent_of_frequency": 0.85, "cubic_forces_at_classical_thermal_displacements_percent_of_harmonic": 20, "four_phonon_percent_of_heat_carrying_phonons_scattering": 7, "tunnelling_percent_of_conductivity": 3}, "structure": {"cell": {"a": 10.527}, "sites": [["Ag", "4a", 0, 0, 0], ["Cu", "4c", 0.25, 0.25, 0.25], ["Cr", "16e", 0.6241, 0.6241, 0.6241], ["Se", "16e", 0.3824, 0.3824, 0.3824], ["Se", "16e", 0.8618, 0.8618, 0.8618]], "relaxed_in": "r²SCAN", "starting_structure": "a guess, made by putting other elements into another crystal's structure, and relaxing or resizing it with learned potentials"}, "ground_state": {"method": "r²SCAN", "program": "dft", "energy_above_hull_meV_per_atom": 8, "magnetic_order": "ferromagnetic"}, "notes_on_the_results": {"notes": ["Its phonons live so long that scattering by electrons, which is left out, may well dominate. So the conductivity may be several times too high, and fall too fast with temperature.", "The conductivity would be 8% higher without four-phonon scattering, and unchanged in the relaxation-time approximation.", "Our own correction for the longest sound waves, which phono3py's mesh samples poorly, gives 14% of the conductivity.", "The grains' walls are taken to scatter every phonon. The conductivity in grains includes 0.16 W/(m K) of tunnelling, which was calculated again with the walls' scattering added to the modes' widths.", "By the fitted force constants, the lowest optical mode at Γ is 79 cm⁻¹, with 53% of its kinetic energy on Ag, 37% on Se (24% on Se2 and 13% on Se1) and 10% on Cr; and the lowest mode of the waves that double the cell, at L, is 43 cm⁻¹, moving the atoms mostly across the wavevector, with 63% of its kinetic energy on Se (36% on Se2 and 27% on Se1), 21% on Cr and 14% on Ag. A mode can be low because its atoms are heavy, so these shares needn't show which atom is held most loosely.", "A separate calculation of its harmonic spectrum, by frozen waves, found no imaginary mode at its own wavevectors.", "The remaining notes are on the crystal's structure and ground state.", "The ground state's Fermi level lies about 0.6 eV below a gap of about 0.5 eV, with 2 holes between them for every 14 atoms."]}, "run_times": {"this_property": ["Drawing of randomly displaced supercells: 2 s on 4 vCPUs (AMD EPYC).", "r²SCAN single point, 60 runs (spin-polarised): from 60 s (42 atoms, 24 k-points) to 3.0 min (70 atoms, 16 k-points) on 16 vCPUs (AMD EPYC), summing to 1.9 h.", "phono3py and FourPhonon, phonon Boltzmann transport with three-phonon scattering and randomly sampled four-phonon processes, after a fit of force constants to given forces (14 atoms, 729 three-phonon q-points): 1.7 min on 16 vCPUs (AMD EPYC).", "Together these used 31 vCPU-hours."]}}